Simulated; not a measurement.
{"formula": "Pt2B", "space_group": "P6_3/mmc", "property": "relaxed structure and ground state", "method": {"name": "LAK", "program": "VASP 6.6.1", "in_general": "The crystal is relaxed with density functional theory in VASP, a plane-wave PAW code, using LAK, a meta-GGA functional, with spin. DFT starts from a learned potential's guess (PET-MAD or PET-OMat) where that lies near the starting structure, and from the starting structure too where the guess goes far. A few collinear magnetic orders are tried wherever a moment survives, and the relaxation keeps the starting symmetry unless such an order lowers it. All this is at 0 K, for perfectly ordered crystals, without zero-point energy, spin–orbit coupling, a Hubbard U or long-range dispersion forces. VASP gives the energies, forces and stresses, and our own optimiser moves the atoms and the cell, with the stress corrected for the finite cutoff."}, "structure": {"cell": {"a": 2.977, "c": 10.426}, "sites": [["Pt", "4f", "1/3", "2/3", 0.6185], ["B", "2c", "1/3", "2/3", 0.25]], "relaxed_in": "LAK", "starting_structure": "a calculated one from the Materials Project", "before_relaxation": {"space_group": "P6_3/mmc", "cell": {"a": 2.928, "c": 10.357}, "sites": [["Pt", "4f", "1/3", "2/3", 0.6162], ["B", "2c", "1/3", "2/3", 0.25]]}}, "values": {"volume_Å3_per_atom": 13.34, "density_g_per_cm3": 16.64, "formation_energy_eV_per_atom": -0.165, "band_gap_eV": 0.0, "magnetic_order": "none"}, "notes_on_the_results": {"notes": ["Relaxed Pt₂B: space group P6_3/mmc, 6 atoms in the primitive cell, 13.34 Å³ per atom, 16.64 g/cm³", "Neighbours: Pt has 3 B at 2.20 Å and 10 Pt (1 at 2.74, 6 at 2.98 and 3 at 3.01 Å). B has 6 Pt at 2.20 Å [BPt₆ trigonal prism].", "Formation energy: −0.165 eV per atom, from fcc Pt (space group Fm-3m, ferromagnetic in LAK, unlike the real metal) and α-rhombohedral B (space group R-3m).", "Magnetism: no moments. No lower state came from starting with parallel spins.", "Band gap (LAK): none, so it is a metal. The density of states at the Fermi level, averaged over about 0.1 eV, is 0.52 per eV per atom."], "on_the_method": {"caveats": ["This is the hexagonal structure that was first published. A later study finds Pt₂B to be monoclinic."]}}, "run_times": {"this_calculation": ["VASP, LAK single point, 4 runs (6 atoms): from 37 s (363 k-points, light settings) to 87 s (676 k-points) on 4 vCPUs (AMD EPYC), summing to 4.5 min.", "The learned potential PET-OMat, finite-difference Hessian to precondition DFT's relaxation (6 atoms): 12 s on 4 vCPUs (AMD EPYC).", "VASP, LAK relaxation (6 atoms, 300 k-points, 5 steps): 3.2 min on 4 vCPUs (AMD EPYC).", "VASP, LAK single point with band energies (6 atoms, 676 k-points, bands at 124 k-points): 4.2 min on 4 vCPUs (AMD EPYC).", "Together these used 48 vCPU-minutes."]}}